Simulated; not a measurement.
{"formula": "Ba2Sn", "space_group": "Pnma", "property": "point defect", "of": {"defect": "C on Sn's site"}, "method": {"name": "HSE06 supercell at one k-point, with the atoms held where r²SCAN left them after a search in PBEsol, and corrected for its size", "program": "VASP 6.6.1, with our DFT code for the band gap and the permittivities, and pydefect 0.10.1 for the correction"}, "notes": ["Charges from +4 to −2 were calculated, in a supercell of 48 atoms whose images lie 13.8 Å apart. There, at one mean-value k-point, away from Γ, VASP relaxed 27 defect structures with PBEsol, and then, with r²SCAN, the best at each charge that the defect held. A relaxation stops, often at its first step in the second functional, once it is predicted to gain under 4 meV more in the first or 8 meV in the second, and that gain is counted. One that runs out of steps may have up to 50 meV left. The size correction (after Kumagai and Oba) uses a static permittivity of 23 to 30 by axis, from our DFT code's perturbation theory with r²SCAN. That functional gives this crystal a direct gap of only 0.25 eV, so the permittivity is a rough one, from a coarse k-mesh that avoids the points of high symmetry.", "VASP then ran HSE06 on four of the defect's structures and on the perfect cell, with the atoms held. Those are the states that were stable in r²SCAN or might become so, and the hybrid hasn't tested any other charge. The valence-band top is the perfect cell's highest level, moved by r²SCAN's step from its k-point to the true top, and the gap of 0.4 eV is HSE06's by our DFT code. These values leave out spin–orbit coupling, which hardly changes the ground state's gap."], "caution": "Some of these results are doubtful; see the notes after them.", "structure": {"cell": {"a": 8.816, "b": 5.672, "c": 10.656}, "sites": [["Ba", "4c", 0.0202, 0.25, 0.178], ["Ba", "4c", 0.1533, 0.25, 0.5795], ["Sn", "4c", 0.2491, 0.25, 0.8975]], "relaxed_in": "r²SCAN", "starting_structure": "a calculated one from the Materials Project"}, "values": {"host_band_gap_eV": 0.36, "stable_charges": [2, 1, 0], "transition_levels": [{"charges": "+2/+1", "above_valence_band_eV": 0.05, "below_conduction_band_eV": 0.32}, {"charges": "+1/0", "above_valence_band_eV": 0.06, "below_conduction_band_eV": 0.3}]}, "ground_state": {"method": "r²SCAN", "program": "our DFT code", "energy_above_hull_meV_per_atom": 0, "magnetic_order": "none"}, "notes_on_the_results": {"notes": ["As the Fermi level rises through the gap, the defect's charge goes from +2 to +1, then 0. (+2/+1) lies 0.05 eV above the valence-band top and 0.32 eV below the conduction-band bottom. (+1/0) lies 0.06 eV above the valence-band top and 0.30 eV below the conduction-band bottom. No negative state was found to be stable in the gap (though the crossing (0/−1) lies only 0.12 eV inside the conduction band).", "Counting from the valence-band top, the study from r²SCAN's energies, in the same gap, has (+2/+1) at 0.12 eV; (+1/0) at 0.15 eV.", "At a charge of 0, it has 1 Sn at 2.23 Å and 4 Ba at 2.71 to 3.35 Å, where Sn had 9 Ba at 3.49 to 4.20 Å (of which 5 Ba are now 5.92 to 6.28 Å away), and lies 3.8 Å off the site. At a charge of +1, with one unpaired electron and 62% of the atoms' spin on one C and four Ba, it has 1 Sn at 2.23 Å and 4 Ba at 2.74 to 3.43 Å, where Sn had 9 Ba at 3.49 to 4.20 Å (of which 5 Ba are now 5.92 to 6.17 Å away), and lies 3.8 Å off the site. At a charge of +2, with two unpaired electrons and 44% of the atoms' spin on one C, it has 1 Sn at 2.21 Å and 4 Ba at 2.81 to 3.36 Å, where Sn had 9 Ba at 3.49 to 4.20 Å (of which 5 Ba are now 5.90 to 6.16 Å away), and lies 3.8 Å off the site.", "That near the valence-band top, and at so high a charge, (+2/+1) may not lie in the gap at all, given the error of the correction for the cell's size.", "Each charge's spin was chosen at a k-point that splits degenerate levels, and in PBEsol unless another came close there, so a higher one may be the true one. At a charge of 0, +1 and +2 it has moved so far that it is really an interstitial beside a vacancy. An electron that might trap itself beside it wasn't sought. Only the nearest neighbours are listed, so longer bonds may be left out.", "In r²SCAN another spin lay about as low at a charge of +1. The hybrid wasn't run with that spin, so such a charge may be more stable than it seems here.", "The charge +1 is stable by only 0.01 eV, which is within this method's error, so it may not be stable at all.", "The remaining notes are on the crystal's structure and ground state.", "In r²SCAN, a gap as narrow as this crystal's is often half the real one, or less."], "on_the_method": {"known_error": "This sort of defect wasn't checked systematically, but donors' levels deeper than 0.1 eV were 0.3 eV from measured ones on average, and anion vacancies' 0.5 eV."}}, "run_times": {"this_property": ["Our DFT code, r²SCAN single point, 2 runs (12 atoms): 11 s (24 k-points) and 22 s (90 k-points) on 4 vCPUs (AMD EPYC).", "Our DFT code, HSE06 single point with band energies, 2 runs (12 atoms, 45 k-points): 2.4 min (bands at 3 k-points) and 3.1 min (bands at 7 k-points) on 32 vCPUs (AMD EPYC).", "Our DFT code, r²SCAN single point with band energies (12 atoms, 54 k-points, bands at 4 k-points): 16 s on 4 vCPUs (AMD EPYC).", "Our DFT code, r²SCAN DFPT permittivity and Born charges with their ground state (12 atoms, 16 k-points): 3.3 min on 16 vCPUs (AMD EPYC).", "Our DFT code, r²SCAN DFPT Γ-point phonons with their ground state (12 atoms, 16 k-points): 5.2 min on 16 vCPUs (AMD EPYC).", "pydefect, finite-size charge corrections, 33 runs: 2 to 3 s each on 4 vCPUs, summing to 73 s.", "Its runs, timed or not, include those on the perfect crystal, and the semilocal search for the defect's structures."]}}